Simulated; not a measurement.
{"formula": "Nb8Sn2Ge", "space_group": "C2/m", "property": "optical response and colour of a metal", "method": {"name": "r²SCAN", "program": "dft", "known_error": "In our tests on 21 metals, its reflectance near 633 nm missed the measured one by 4 percentage points in the median, but by 19 to 28 in copper, TiN and AuAl₂, and in an earlier test by 38 in VN."}, "notes": ["The spectrum is that of independent particles, without local fields or spin–orbit coupling. The free electrons' damping isn't calculated, but taken as 0.1 eV. The transitions between bands are smeared by 0.1 eV, and their lifetimes, which would smooth peaks and dips, are left out.", "A reflectance is a flat surface's at normal incidence, and the colour is that of its mirror reflection in daylight. They and ε are means over polarisations. The film is free-standing and has that mean ε, and the sunlight is AM1.5G. The sphere is far smaller than the wavelength, and a value for a range is a mean over photon energy. The dip is the lowest clear local minimum from 390 to 750 nm, and its place is only rough.", "The lowest plasmon is taken as the first energy at which ε₁ rises through zero with an ε₂ under 2, or under 5 if that zero is sharp. The strongest peak of energy loss can lie far higher. Over 8 eV ε₁ often grazes zero, so the plasmon can be many eV wide, and another zero could have counted. Its energy hasn't been tested against measurement."], "values": {"unscreened_plasma_energy_of_free_electrons_eV": 2.69, "least_unscreened_plasma_energy_over_polarisations_eV": 2.06, "polarisation_of_plasmon_and_onset": "in the direction in which the crystal conducts best", "lowest_plasmon_eV": 19.5, "interband_onset_eV": null, "reflectance_percent": {"450 nm": 52, "550 nm": 55, "633 nm": 57, "650 nm": 57}, "permittivity_at_633_nm": {"ε1": 5.3, "ε2": 28}, "dip_in_reflectance": {"wavelength_nm": 420, "reflectance_percent": 51}, "interband_ε2": {"0.5 eV": 62, "0.75 eV": 54, "1 eV": 43, "1.25 eV": 35, "1.5 eV": 32, "2 eV": 28, "3 eV": 20, "5 eV": 13}, "colour_CIELAB": {"L*": 79, "a*": 0, "b*": 2, "C*": 2}, "sunlight_absorbed_by_an_opaque_piece_percent": 42, "daylight_through_a_10_nm_film_percent": 17, "width_of_hyperbolic_range_eV": 0.0, "absorption_of_a_small_sphere_in_water_um2_per_um3": {"400 to 700 nm": 10, "700 to 1350 nm": 3.8}, "mean_interband_ε2_from_800_to_2500_nm": 44}, "structure": {"cell": {"a": 15.906, "b": 4.845, "c": 5.261, "beta": 94.81}, "sites": [["Nb", "4i", 0.0865, 0, 0.5225], ["Nb", "4i", 0.1718, 0, 0.0994], ["Nb", "4i", 0.2665, 0, 0.6627], ["Nb", "4i", 0.4557, 0, 0.7467], ["Sn", "4i", 0.3535, 0, 0.2075], ["Ge", "2a", 0, 0, 0]], "relaxed_in": "r²SCAN", "starting_structure": "a calculated one from the Alexandria database"}, "ground_state": {"method": "r²SCAN", "program": "dft", "energy_above_hull_meV_per_atom": 112, "magnetic_order": "none"}, "notes_on_the_results": {"notes": ["The free electrons' plasma energy is 2.69 eV (3.0 at 39° from c, 2.9 along b and 2.1 at 43° from a). The plasmon is given for light polarised in the direction in which the crystal conducts best. That polarisation's ε₁ first rises through zero at 0.50 eV, but with an ε₂ of 65 that is too damped to count as a plasmon. The lowest zero that is sharp, or has little loss, is the plasmon at 19.50 eV.", "For light polarised in the direction in which the crystal conducts best, the ε₂ of the transitions between bands is already over 1 at 0.3 eV, the lowest energy that is looked at, so no onset is given. A clear window, in which it stays under 1 just above the plasmon, is looked for only where the plasmon lies under 5 eV.", "At 633 nm, depending on the polarisation, the reflectance runs from 55 to 58%, a contrast of 3 points.", "The absorption of a small sphere of it in water has no strong, clear peak between 0.5 and 5 eV, but rises to 40 μm² per μm³ by 5 eV. The sphere's plasmon needs ε₁ near −3.5 and a small ε₂.", "From 3.75 eV to 4.03 eV, ε₁ is negative for one polarisation and positive for another, and that is the widest of several such stretches. But to count as hyperbolic it has to be larger in size than ε₂ in both, and no such range is 0.05 eV wide. Within that stretch it comes nearest at 3.86 eV, where ε is −1.2 + 20i at 44° from a and 1.1 + 19i at 40° from c."]}, "run_times": {"this_property": ["r²SCAN single point with independent-particle optics (11 atoms, 288 k-points, 174 bands, k·p interpolation between the k-points): 72 s on 16 vCPUs (Intel Xeon)."]}}